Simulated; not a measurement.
{"formula": "Ca2(OH)2IBr", "space_group": "Cm", "property": "a calculation that gave no result", "of": {"calculation": "Bader's analysis"}, "method": {"name": "Bader's analysis, for the crystal as relaxed in r²SCAN", "program": "dft"}, "notes": ["The remaining notes are on the crystal's structure and ground state.", "The gap in r²SCAN is typically 20 to 30% too narrow, by our tests.", "With spin–orbit coupling a gap in r²SCAN is usually too narrow, so it needn't be nearer the real one than the gap without."], "caution": "The crystal's structure or ground state is in some doubt; see the notes after the results.", "structure": {"cell": {"a": 12.087, "b": 4.051, "c": 6.929, "beta": 108.93}, "sites": [["Ca", "2a", 0, 0, 0], ["Ca", "2a", 0.441, 0, 0.5583], ["O", "2a", 0.5535, 0, 0.8974], ["O", "2a", 0.8806, 0, 0.657], ["H", "2a", 0.6372, 0, 0.9256], ["H", "2a", 0.7972, 0, 0.6321], ["I", "2a", 0.309, 0, 0.081], ["Br", "2a", 0.1039, 0, 0.4568]], "relaxed_in": "r²SCAN", "starting_structure": "a calculated one from the Open Quantum Materials Database"}, "ground_state": {"method": "r²SCAN", "program": "dft", "energy_above_hull_meV_per_atom": 6, "magnetic_order": "none"}, "notes_on_the_results": {"notes": ["The DFT code has no result, since this run didn't finish.", "The remaining notes are on the crystal's structure and ground state.", "The crystal's relaxation moved far from the starting structure."]}, "run_times": {"this_calculation": ["r²SCAN single point with Bader charges, stopped by an error, 3 runs (8 atoms, 240 k-points): 38 to 61 s each on 16 vCPUs (Intel Xeon), summing to 2.4 min."]}}